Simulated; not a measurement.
{"formula": "La2YCu2Al7", "space_group": "R-3m", "property": "relaxed structure and formation energy", "method": {"name": "r²SCAN", "program": "dft", "known_error": "On alloys and other crystals with few anions or none in our tests, it missed measured formation enthalpies by 0.05 eV per atom and volumes by 1.5% on average. Its competing phases and elements may have used any of our builds. Put on one zero, their energies agreed within 0.13 meV per atom in nine of ten, but about one magnetic run in fifty ended in another state."}, "notes": ["A learned potential took the relaxation's first steps, and DFT finished it. No distortion of lower symmetry was looked for, except any that an order of spins or orbitals brings, so the crystal may be unstable against one.", "The hull is built from a list of measured and predicted phases of these elements, in the same method. Most of those were relaxed by a learned potential and then loosely by DFT, which in a few left the potential's cell as it was.", "In our tests the cohesive energies of 22 transition metals missed by 0.4 eV per atom on average, and a compound carries its elements' errors in proportion.", "The states at the Fermi level are averaged over about 0.1 eV.", "A label such as Al1 counts that element's sites, in the structure's order.", "The formation energy is relative to double hcp La, hcp Y (ferromagnetic in r²SCAN, unlike the real metal; the moments lower that metal by about 40 meV per Y atom), fcc Cu and fcc Al.", "Our list of phases has no other structure of this formula, so none was compared."], "values": {"formation_energy_eV_per_atom": -0.496, "energy_above_hull_meV_per_atom": 35, "cohesive_energy_eV_per_atom": 4.24, "band_gap_eV": 0.0, "states_at_fermi_level_per_eV_per_atom": 0.39, "unenhanced_sommerfeld_coefficient_mJ_per_K2_per_mol_of_atoms": 0.91, "density_g_per_cm3": 4.86, "volume_Å3_per_atom": 19.43, "magnetic_order": "none", "dimensions_of_bonding": 3, "is_polar": false, "nearest_neighbours_Å": {"Cu–Al": 2.5, "Al–Al": 2.75, "Y–Cu": 3.22, "La–Al": 3.28}, "neighbours": {"La": "12 Al (3 at 3.28, 6 at 3.30 and 3 at 3.39 Å), 3 La at 3.45 Å and 1 Y at 3.71 Å", "Y": "6 Cu at 3.22 Å, 12 Al at 3.40 Å and 2 La at 3.71 Å", "Cu": "6 Al (3 at 2.50 and 3 at 2.55 Å), 3 Y at 3.22 Å and 3 Cu at 3.22 Å", "Al1": "6 Al at 2.89 Å and 6 La at 3.28 Å [icosahedron]", "Al2": "2 Cu at 2.50 and 2.55 Å, 5 Al (2 at 2.75, 2 at 2.83 and 1 at 2.89 Å), 3 La (2 at 3.30 and 1 at 3.39 Å) and 2 Y at 3.40 Å"}, "lowest_mixture_of_other_formulas": [{"formula": "La3Cu2Al7", "space_group": "R-3m", "share_of_atoms": 0.5, "formation_energy_eV_per_atom": -0.514, "structure_is_by_analogy": true}, {"formula": "LaY2Cu2Al7", "space_group": "R-3m", "share_of_atoms": 0.5, "formation_energy_eV_per_atom": -0.549, "structure_is_from": "OQMD"}], "energy_above_that_mixture_meV_per_atom": 35}, "structure": {"cell": {"a": 5.577, "c": 25.97}, "sites": [["La", "6c", 0, 0, 0.1428], ["Y", "3a", 0, 0, 0], ["Cu", "6c", 0, 0, 0.3354], ["Al", "3b", 0, 0, 0.5], ["Al", "18h", 0.1644, 0.8356, 0.2583]], "relaxed_in": "r²SCAN", "before_relaxation": {"source": "a calculated one from the Open Quantum Materials Database", "space_group": "R-3m", "cell": {"a": 5.593, "c": 26.011}, "sites": [["La", "6c", 0, 0, 0.1423], ["Y", "3a", 0, 0, 0], ["Cu", "6c", 0, 0, 0.3354], ["Al", "3b", 0, 0, 0.5], ["Al", "18h", 0.1641, 0.8359, 0.2576]]}}, "notes_on_the_results": {"notes": ["No lower state came from starting with parallel or opposed spins."]}, "run_times": {"relaxation_and_ground_state": ["The learned potential PET-MAD, first guess at the structure, which DFT may not use (12 atoms): 15 s on 4 vCPUs (Intel Xeon).", "r²SCAN single point, 8 runs (12 atoms): from 8 s to 30 s (both of those: 196 k-points, spin-polarised, light settings) on 4 vCPUs, summing to 2.7 min.", "r²SCAN single point, 4 runs (24 atoms, spin-polarised, light settings): from 10 s (98 k-points) to 16 s (100 k-points) on 16 vCPUs (AMD EPYC), summing to 53 s.", "r²SCAN relaxation, 2 runs (12 atoms): 10 s (196 k-points, 6 steps) and 10 s (392 k-points, 5 steps) on 16 vCPUs.", "r²SCAN single point with band energies (12 atoms, 196 k-points, bands at 98 k-points): 7 s on 16 vCPUs (AMD EPYC).", "Together these used 33 vCPU-minutes."]}}